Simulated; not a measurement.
{"material": "amorphous La₂O₃ on 4H-SiC", "family": "amorphous insulators on GaN and silicon carbide", "design": {"channel": "4H-SiC", "host": "La", "guest": null, "share": 0.2, "nitrogen": 0}, "what": "one cell of amorphous La₂O₃", "formula": "La36O54", "method": "Quenched from the melt with the learned potential PET-MAD, which also gave the vibrations, and relaxed with its cell in r²SCAN (our DFT code). The gap with vibrations is from one snapshot, so its difference from the gap at rest is noisy. A gap is at Γ. It passes over one filled level for every 20 anions, and up to as many empty ones that are spread over fewer than ten atoms. The optical permittivity is from r²SCAN in VASP.", "check_against_measurements": {"summary": "Barriers for holes were compared with 18 photoemission values from three groups, mostly of simple oxides on GaN. A change of insulator within one group's values was 0.63 eV off, against 1.03 eV for predicting no change, but among the metal oxides alone it was hardly better than predicting no change. Barriers for electrons failed the same check (1.6 eV off, no better than no change), and oxynitrides, the interface's own dipole and the other properties are unchecked.", "properties": {"barrier for holes": {"bar": "missed, with an error in a change of 0.63 eV, where 0.5 was allowed and predicting no change gives 1.03", "least_change_taken_as_resolved": "0.65 eV"}}, "failed": {"barrier for electrons": "an error in a change of 1.63 eV, against a bar of 0.50 and 1.60 for predicting no change"}}, "caveats": ["The hybrid's gaps of these glasses can miss those of real films by about 2 eV either way. Silica's is 9.9 eV against a measured 8.9 (Afanas'ev and Stesmans, 2000), and MgO's barriers on GaN are 2.3 eV for holes and 0.1 for electrons, against a measured 1.2 and 2.8 (Supardan and colleagues, 2019)."], "caution": "Some of these results are doubtful; see the notes after them.", "quench_ps": 13.8, "partly_crystallised": true, "density_g_cm3": 6.385, "optical_permittivity_zz": 4.395, "gap_ev": {"r2scan": 3.936, "hse06": 4.929, "dielectric_dependent_pbe0": 5.471, "dielectric_dependent_pbe0_with_vibrations": 5.37}, "cations": {"La": {"anions_around": 6.167, "median_bond_angstrom": 2.448}}, "largest_force_left_ev_angstrom": 0.041, "structure_from_learned_potential": {"lattice_angstrom": [[11.505, 0.0, 0.0], [0.0, 11.505, 0.0], [0.0, 0.0, 11.505]], "sites_fractional": [["La", 0.1686, 0.4685, 0.6986], ["La", 0.6171, 0.7868, 0.5111], ["La", 0.3867, 0.5668, 0.3006], ["La", 0.4235, 0.2594, 0.1837], ["O", 0.0942, 0.9773, 0.0867], ["La", 0.8792, 0.9278, 0.6768], ["La", 0.3606, 0.91, 0.7515], ["La", 0.1074, 0.4298, 0.3845], ["O", 0.8183, 0.4842, 0.1237], ["La", 0.3591, 0.278, 0.4903], ["O", 0.4993, 0.2685, 0.6316], ["O", 0.6843, 0.8999, 0.7054], ["La", 0.0945, 0.7582, 0.8326], ["La", 0.9193, 0.5452, 0.9349], ["O", 0.0934, 0.5618, 0.2251], ["O", 0.3919, 0.478, 0.7663], ["O", 0.6434, 0.2143, 0.123], ["La", 0.3908, 0.9537, 0.3707], ["O", 0.9575, 0.9133, 0.8664], ["O", 0.7768, 0.382, 0.5949], ["La", 0.0838, 0.0692, 0.8976], ["O", 0.8094, 0.7837, 0.5106], ["La", 0.8812, 0.9108, 0.3713], ["O", 0.4746, 0.7376, 0.7789], ["O", 0.7964, 0.8055, 0.2007], ["La", 0.3657, 0.6162, 0.9219], ["La", 0.1179, 0.0929, 0.2667], ["O", 0.2395, 0.6846, 0.6944], ["La", 0.4136, 0.613, 0.6125], ["La", 0.905, 0.633, 0.237], ["O", 0.7737, 0.2792, 0.3423], ["La", 0.1654, 0.4202, 0.0808], ["O", 0.9951, 0.7253, 0.0434], ["La", 0.6214, 0.3985, 0.7297], ["O", 0.9743, 0.4686, 0.7479], ["O", 0.4916, 0.0627, 0.8091], ["La", 0.1714, 0.7497, 0.1483], ["La", 0.8959, 0.9228, 0.0629], ["O", 0.862, 0.531, 0.4008], ["La", 0.6307, 0.4406, 0.0516], ["O", 0.0129, 0.0348, 0.4542], ["O", 0.5698, 0.6351, 0.0085], ["O", 0.156, 0.5541, 0.9028], ["O", 0.7587, 0.0537, 0.4925], ["O", 0.9973, 0.7648, 0.6549], ["O", 0.5993, 0.9204, 0.0206], ["O", 0.5503, 0.3072, 0.9138], ["O", 0.0573, 0.2786, 0.2259], ["O", 0.8839, 0.0619, 0.2241], ["O", 0.3832, 0.8275, 0.1937], ["La", 0.5947, 0.0847, 0.6254], ["La", 0.6799, 0.4597, 0.4035], ["O", 0.335, 0.7345, 0.4434], ["La", 0.6526, 0.7698, 0.8602], ["O", 0.758, 0.4226, 0.8868], ["O", 0.8206, 0.6713, 0.8109], ["O", 0.31, 0.4767, 0.498], ["O", 0.3257, 0.0747, 0.1936], ["O", 0.4953, 0.1619, 0.3772], ["O", 0.8609, 0.1293, 0.9731], ["O", 0.3062, 0.5881, 0.1172], ["La", 0.651, 0.1219, 0.9354], ["O", 0.2901, 0.3695, 0.2851], ["O", 0.0524, 0.7992, 0.3179], ["O", 0.0744, 0.5662, 0.5349], ["O", 0.2724, 0.8057, 0.9454], ["O", 0.7143, 0.1929, 0.7526], ["O", 0.622, 0.5805, 0.5893], ["O", 0.9984, 0.3411, 0.9788], ["O", 0.5937, 0.9114, 0.3397], ["La", 0.8761, 0.2644, 0.136], ["La", 0.1429, 0.7506, 0.5135], ["O", 0.5337, 0.4301, 0.2439], ["O", 0.063, 0.2885, 0.5106], ["O", 0.2553, 0.0985, 0.4298], ["La", 0.5932, 0.7743, 0.181], ["La", 0.1397, 0.1063, 0.5959], ["La", 0.6701, 0.1061, 0.2979], ["La", 0.8897, 0.2837, 0.8061], ["La", 0.8745, 0.5923, 0.6102], ["O", 0.9702, 0.1221, 0.7103], ["O", 0.1646, 0.9404, 0.7205], ["O", 0.4561, 0.9353, 0.5706], ["O", 0.3168, 0.3138, 0.0198], ["La", 0.377, 0.9617, 0.0396], ["O", 0.5811, 0.649, 0.3465], ["O", 0.2432, 0.2677, 0.6779], ["La", 0.8733, 0.225, 0.5071], ["La", 0.3747, 0.2484, 0.8323], ["O", 0.2768, 0.0714, 0.8988]]}, "structure_after_r2scan": {"lattice_angstrom": [[12.419, 0.038, 0.0], [0.038, 10.687, 0.072], [0.0, 0.072, 11.493]], "sites_fractional": [["La", 0.1545, 0.4894, 0.6959], ["La", 0.6453, 0.78, 0.5153], ["La", 0.3883, 0.579, 0.2854], ["La", 0.3991, 0.2596, 0.1521], ["O", 0.077, 0.983, 0.1345], ["La", 0.8696, 0.9159, 0.7257], ["La", 0.3807, 0.9417, 0.7182], ["La", 0.1441, 0.425, 0.3755], ["O", 0.8466, 0.4694, 0.09], ["La", 0.3757, 0.2628, 0.5002], ["O", 0.5427, 0.358, 0.5542], ["O", 0.6622, 0.9319, 0.7186], ["La", 0.1341, 0.7879, 0.8399], ["La", 0.9056, 0.5949, 0.9072], ["O", 0.1081, 0.5501, 0.2152], ["O", 0.3958, 0.4869, 0.7607], ["O", 0.5842, 0.1997, 0.1187], ["La", 0.4088, 0.9301, 0.3679], ["O", 0.0012, 0.9545, 0.881], ["O", 0.7887, 0.3874, 0.5717], ["La", 0.1294, 0.0907, 0.9647], ["O", 0.8334, 0.8002, 0.5611], ["La", 0.8794, 0.901, 0.3753], ["O", 0.4378, 0.7863, 0.8491], ["O", 0.8111, 0.781, 0.1937], ["La", 0.3748, 0.5976, 0.9372], ["La", 0.1562, 0.1044, 0.3035], ["O", 0.2386, 0.7214, 0.6654], ["La", 0.4108, 0.6238, 0.5975], ["La", 0.9093, 0.6034, 0.238], ["O", 0.7743, 0.3, 0.3096], ["La", 0.1444, 0.4191, 0.0532], ["O", 0.9984, 0.7163, 0.0483], ["La", 0.6117, 0.4218, 0.7363], ["O", 0.975, 0.4546, 0.7488], ["O", 0.4401, 0.1424, 0.6674], ["La", 0.1487, 0.7701, 0.1732], ["La", 0.8902, 0.9139, 0.0506], ["O", 0.7782, 0.6108, 0.3995], ["La", 0.6465, 0.4233, 0.0558], ["O", 0.0382, 0.9745, 0.4698], ["O", 0.5701, 0.6135, 0.0042], ["O", 0.1766, 0.5537, 0.8883], ["O", 0.7594, 0.0653, 0.4726], ["O", 0.9849, 0.7237, 0.7332], ["O", 0.6048, 0.9003, 0.0329], ["O", 0.5317, 0.3332, 0.9151], ["O", 0.0677, 0.2784, 0.2136], ["O", 0.8526, 0.0537, 0.2292], ["O", 0.4364, 0.7721, 0.1962], ["La", 0.6176, 0.1137, 0.601], ["La", 0.6522, 0.4473, 0.4068], ["O", 0.2589, 0.7698, 0.3557], ["La", 0.6276, 0.7572, 0.8511], ["O", 0.7548, 0.4752, 0.8582], ["O", 0.8101, 0.7883, 0.893], ["O", 0.3064, 0.4952, 0.4757], ["O", 0.3289, 0.0443, 0.1951], ["O", 0.5095, 0.1341, 0.4017], ["O", 0.8091, 0.141, 0.9797], ["O", 0.3278, 0.4814, 0.1059], ["La", 0.6243, 0.1107, 0.9324], ["O", 0.2879, 0.2881, 0.312], ["O", 0.0151, 0.7608, 0.3265], ["O", 0.0544, 0.559, 0.5159], ["O", 0.2525, 0.7904, 0.002], ["O", 0.6907, 0.2145, 0.7589], ["O", 0.6087, 0.6367, 0.6686], ["O", 0.02, 0.2675, 0.9611], ["O", 0.6123, 0.8923, 0.3329], ["La", 0.8963, 0.2476, 0.1379], ["La", 0.1295, 0.7741, 0.4935], ["O", 0.5425, 0.4525, 0.2303], ["O", 0.0715, 0.2474, 0.4606], ["O", 0.2694, 0.0553, 0.4783], ["La", 0.6239, 0.7482, 0.1815], ["La", 0.1249, 0.1112, 0.6167], ["La", 0.6638, 0.1049, 0.2822], ["La", 0.8748, 0.2748, 0.8112], ["La", 0.8833, 0.5815, 0.5925], ["O", 0.9363, 0.1367, 0.6695], ["O", 0.2086, 0.001, 0.7839], ["O", 0.4627, 0.8518, 0.5556], ["O", 0.2626, 0.2504, 0.9982], ["La", 0.4033, 0.9156, 0.0401], ["O", 0.5247, 0.6301, 0.4193], ["O", 0.2282, 0.2888, 0.6721], ["La", 0.8817, 0.2295, 0.4804], ["La", 0.367, 0.2628, 0.8233], ["O", 0.436, 0.0686, 0.9017]]}, "notes_on_the_results": {"known_limit": "Against 12 measured cases on GaN and SiC, ten of this method's conduction edges were within about 0.8 eV, as often high as low. MgO's was about 3 eV too low, and that of an oxide of Al and Ti 1.5 eV too high. So a change in the barrier for electrons between insulators was no better than predicting none. "}, "run_times": ["r²SCAN and HSE06 on the channel's crystal in our DFT code (8 atoms): 8 s on 16 vCPUs (Intel Xeon).", "melt, quench and vibrations of the glass with PET-MAD, 6 runs (90 atoms): 837 to 2,904 s each on 4 vCPUs (AMD EPYC, Intel Xeon).", "r²SCAN relaxation of the glass in our DFT code, 6 runs (90 atoms): 275 to 450 s each on 16 vCPUs (AMD EPYC, Intel Xeon).", "levels of the glass in our DFT code, once with HSE06 and twice with dielectric-dependent PBE0, 6 runs (90 atoms): 260 to 976 s each on 16 vCPUs (AMD EPYC, Intel Xeon).", "melt and quench of the insulator on the channel with PET-MAD, 10 runs (265 atoms): 684 to 1,823 s each on 16 vCPUs (AMD EPYC, Intel Xeon).", "r²SCAN relaxation of the stack in our DFT code, 10 runs (361 atoms): 187 to 464 s each on 16 vCPUs (AMD EPYC, Intel Xeon)."]}